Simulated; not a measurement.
{"material": "amorphous Ti₀.₈Ga₀.₂O₁.₉ on InGaAs₂", "family": "amorphous insulators on silicon, germanium and other cubic channels", "design": {"channel": "InGaAs2", "host": "Ti", "guest": "Ga", "share": 0.2, "nitrogen": 0}, "what": "one periodic stack of amorphous Ti₀.₈Ga₀.₂O₁.₉ and InGaAs₂(001), with two interfaces", "formula": "Ga34In24Ti40As40O107", "method": "A stack is periodic, with two abrupt interfaces on InGaAs₂(001), and has no native oxide, interlayer, hydrogen or fixed charge. Both of the channel's faces end in Ga and In. The insulator has just enough extra anions to take the electrons of the faces' cut bonds. The channel is an unstrained, ordered cell of eight atoms, and not a random alloy. The insulator was melted and quenched between the faces by the learned potential PET-MAD, with every mass set to 25 u, under restraints that keep the channel whole, its back bonds free of anions, the anions apart and the film unpolarised. Then r²SCAN relaxed it for up to about eight steps at one k-point, with the channel's inner planes held, and lined up the two sides by the potentials at their atoms. The insulator's edges are medians over 6 cells of the glass alone, which PET-MAD quenched and r²SCAN relaxed. They are from PBE0 with 1/ε∞ of exact exchange, in one snapshot of PET-MAD's zero-point and 300 K vibrations. The channel's edges are HSE06's at r²SCAN's lattice, with the valence edge raised as spin–orbit coupling raises r²SCAN's. The code is our DFT code, but for the channel's lattice and spin–orbit shift and the glass's ε∞, which are VASP's.", "check_against_measurements": {"summary": "This method failed its check, against internal photoemission from one group on 12 channels and photoemission from seven groups on silicon. Between channels, a change in the insulator's conduction edge over the channel's valence edge was 0.68 eV off (root mean square), where 0.5 was allowed and predicting no change gives 0.70. A change of insulator was 0.69 eV off for electrons, against 0.64, and 0.87 for holes, against 0.92. Without silica, both were about twice as far off as predicting no change. Against internal photoemission, the conduction edges of insulators other than silica lay 0.5 eV too low on silicon, on average, and 0.5 eV too high on germanium. Barriers for holes were 0.7 eV too high on average, and Al₂O₃'s and HfO₂'s on silicon 0.9 to 2.3 eV too high. Nine of the alloy channels weren't compared, SiGe among them. The channel's gap, which the barrier for electrons subtracts, is unchecked, as are the density, the permittivity and the bonds.", "properties": {}}, "caveats": ["The potential feels no long-range field, and it sets where the ions near the interface end up, and so the interface's dipole. Melting eight pairs again in r²SCAN moved their mean barriers by up to 0.7 eV, and the standard errors leave that out.", "A stack has a gap if r²SCAN gives it over 0.3 eV at its one k-point. The others are averaged in, and the mean is unsound if they are the majority.", "By our own rule, a cell is partly crystallised if its cations' strongest Bragg peak is over half a perfect crystal's. Glassy ones have 0.15 to 0.4 of it, and some lie between.", "The hybrid's gaps of these glasses can miss those of real films by about 2 eV either way. Silica's is 9.9 eV against a measured 8.9 (Afanas'ev and Stesmans, 2000)."], "this_stack": {"electron_barrier_ev": 1.444, "hole_barrier_ev": 2.869, "r2scan_gap_at_one_k_point_ev": 1.301}, "mean_of_all_stacks": {"electron_barrier_ev": 1.596, "hole_barrier_ev": 2.717, "percent_with_a_gap": 100.0}, "partly_crystallised": false, "strongest_bragg_peak_of_the_cations": 0.306, "mean_atom_of_the_channel_faces": {"bonds_to_insulator_anions": 2.312, "bonds_to_insulator_cations": 0.125, "bonds_along_the_face": 0.0, "share_with_under_four_bonds": 0.0}, "largest_force_left_ev_angstrom": 0.112, "quench_ps": 14.4, "structure_from_learned_potential": {"lattice_angstrom": [[11.782, 0.0, 0.0], [0.0, 11.782, 0.0], [0.0, 0.0, 32.268]], "sites_fractional": [["Ga", 0.0004, 0.0174, 0.4476], ["In", 0.2309, 0.2303, 0.4637], ["Ga", 0.9847, 0.4665, 0.4502], ["In", 0.2594, 0.7551, 0.4652], ["Ga", 0.4605, 0.9846, 0.4644], ["In", 0.7575, 0.2545, 0.4517], ["Ga", 0.4624, 0.4979, 0.4576], ["In", 0.787, 0.7788, 0.4568], ["As", 0.1206, 0.3618, 0.407], ["As", 0.3779, 0.1235, 0.4153], ["As", 0.1168, 0.8687, 0.4146], ["As", 0.379, 0.6371, 0.4106], ["As", 0.6031, 0.3809, 0.4149], ["As", 0.8784, 0.1287, 0.4025], ["As", 0.61, 0.8747, 0.4195], ["As", 0.8828, 0.6211, 0.4099], ["Ga", 0.0005, 0.2513, 0.3617], ["In", 0.2488, 0.9971, 0.3667], ["Ga", 0.001, 0.7464, 0.3655], ["In", 0.2496, 0.5017, 0.3656], ["Ga", 0.4997, 0.2494, 0.3675], ["In", 0.7389, 0.9925, 0.3656], ["Ga", 0.5036, 0.7532, 0.3667], ["In", 0.7422, 0.4979, 0.366], ["As", 0.1151, 0.125, 0.3195], ["As", 0.385, 0.375, 0.3195], ["As", 0.1151, 0.625, 0.3195], ["As", 0.385, 0.875, 0.3195], ["As", 0.6151, 0.125, 0.3195], ["As", 0.885, 0.375, 0.3195], ["As", 0.6151, 0.625, 0.3195], ["As", 0.885, 0.875, 0.3195], ["Ga", 0.0, 0.0, 0.2738], ["In", 0.25, 0.25, 0.2738], ["Ga", 0.0, 0.5, 0.2738], ["In", 0.25, 0.75, 0.2738], ["Ga", 0.5, 0.0, 0.2738], ["In", 0.75, 0.25, 0.2738], ["Ga", 0.5, 0.5, 0.2738], ["In", 0.75, 0.75, 0.2738], ["As", 0.1151, 0.375, 0.2282], ["As", 0.385, 0.125, 0.2282], ["As", 0.1151, 0.875, 0.2282], ["As", 0.385, 0.625, 0.2282], ["As", 0.6151, 0.375, 0.2282], ["As", 0.885, 0.125, 0.2282], ["As", 0.6151, 0.875, 0.2282], ["As", 0.885, 0.625, 0.2282], ["Ga", 0.0, 0.25, 0.1826], ["In", 0.25, 0.0, 0.1826], ["Ga", 0.0, 0.75, 0.1826], ["In", 0.25, 0.5, 0.1826], ["Ga", 0.5, 0.25, 0.1826], ["In", 0.75, 0.0, 0.1826], ["Ga", 0.5, 0.75, 0.1826], ["In", 0.75, 0.5, 0.1826], ["As", 0.1151, 0.125, 0.1369], ["As", 0.385, 0.375, 0.1369], ["As", 0.1151, 0.625, 0.1369], ["As", 0.385, 0.875, 0.1369], ["As", 0.6151, 0.125, 0.1369], ["As", 0.885, 0.375, 0.1369], ["As", 0.6151, 0.625, 0.1369], ["As", 0.885, 0.875, 0.1369], ["Ga", 0.9963, 0.0043, 0.0946], ["In", 0.2589, 0.2445, 0.0907], ["Ga", 0.002, 0.4964, 0.0919], ["In", 0.2605, 0.7408, 0.0925], ["Ga", 0.5045, 0.0026, 0.0878], ["In", 0.7429, 0.2565, 0.0894], ["Ga", 0.5026, 0.5061, 0.0874], ["In", 0.7498, 0.7462, 0.0883], ["As", 0.1191, 0.371, 0.0487], ["As", 0.4, 0.1416, 0.0397], ["As", 0.1251, 0.8851, 0.0557], ["As", 0.3778, 0.6188, 0.0429], ["As", 0.6367, 0.3957, 0.0367], ["As", 0.8812, 0.1219, 0.0484], ["As", 0.6106, 0.867, 0.0406], ["As", 0.8975, 0.621, 0.0437], ["Ga", 0.0075, 0.2397, 0.0068], ["In", 0.2613, 0.9914, 0.0075], ["Ga", 0.0314, 0.7552, 0.0091], ["In", 0.2247, 0.4972, 0.995], ["Ga", 0.4895, 0.3102, 0.9929], ["In", 0.7753, 0.9727, 0.0028], ["Ga", 0.4747, 0.751, 0.9918], ["In", 0.822, 0.4792, 0.9852], ["O", 0.3436, 0.2, 0.6858], ["O", 0.0872, 0.6421, 0.8937], ["O", 0.3093, 0.8085, 0.7322], ["Ti", 0.4329, 0.9556, 0.9333], ["O", 0.8413, 0.017, 0.9433], ["O", 0.0728, 0.1373, 0.4757], ["O", 0.0473, 0.9887, 0.901], ["O", 0.5631, 0.2318, 0.7643], ["Ti", 0.046, 0.2717, 0.6169], ["O", 0.163, 0.4274, 0.7461], ["O", 0.8118, 0.562, 0.6619], ["O", 0.1233, 0.3382, 0.505], ["O", 0.5249, 0.0613, 0.6415], ["O", 0.7342, 0.6779, 0.7321], ["Ti", 0.8122, 0.6776, 0.792], ["O", 0.0256, 0.587, 0.6903], ["Ga", 0.8613, 0.4679, 0.6203], ["Ti", 0.266, 0.9046, 0.6287], ["O", 0.0422, 0.5186, 0.7971], ["Ga", 0.32, 0.2693, 0.8659], ["O", 0.6816, 0.6053, 0.812], ["O", 0.4655, 0.2231, 0.8543], ["Ti", 0.5891, 0.7037, 0.9049], ["Ti", 0.9892, 0.2469, 0.5112], ["Ti", 0.3923, 0.1252, 0.6363], ["O", 0.3894, 0.3679, 0.7394], ["O", 0.8919, 0.4968, 0.9203], ["O", 0.5118, 0.6619, 0.6794], ["Ti", 0.2996, 0.2777, 0.5672], ["O", 0.2457, 0.8319, 0.5711], ["O", 0.0146, 0.4249, 0.632], ["O", 0.8921, 0.923, 0.4761], ["O", 0.7217, 0.6442, 0.9186], ["O", 0.7945, 0.826, 0.799], ["Ti", 0.993, 0.3692, 0.917], ["Ti", 0.0792, 0.6532, 0.8317], ["O", 0.9587, 0.223, 0.9008], ["Ti", 0.1224, 0.3788, 0.8053], ["O", 0.0437, 0.9697, 0.5389], ["O", 0.8314, 0.6936, 0.5089], ["Ti", 0.2022, 0.8479, 0.7734], ["O", 0.8544, 0.002, 0.856], ["Ti", 0.2001, 0.4963, 0.8899], ["O", 0.6335, 0.4575, 0.7238], ["O", 0.2896, 0.5841, 0.9312], ["O", 0.6458, 0.1816, 0.5764], ["O", 0.2774, 0.0258, 0.9426], ["O", 0.4149, 0.6339, 0.5863], ["O", 0.3663, 0.8634, 0.9821], ["O", 0.2771, 0.4333, 0.5567], ["O", 0.9785, 0.2678, 0.5667], ["Ti", 0.5963, 0.6054, 0.7237], ["O", 0.726, 0.9656, 0.5385], ["O", 0.8988, 0.8422, 0.9899], ["O", 0.1826, 0.1969, 0.7337], ["Ti", 0.5591, 0.1982, 0.902], ["O", 0.2733, 0.7936, 0.8981], ["O", 0.4835, 0.8508, 0.5809], ["O", 0.0376, 0.7274, 0.5573], ["O", 0.4886, 0.0258, 0.5202], ["Ti", 0.3554, 0.7012, 0.6977], ["O", 0.9376, 0.0858, 0.7372], ["O", 0.9318, 0.6471, 0.7537], ["O", 0.1344, 0.6494, 0.9851], ["Ti", 0.0613, 0.8675, 0.5775], ["Ti", 0.8113, 0.8823, 0.6357], ["O", 0.3097, 0.9989, 0.6722], ["O", 0.8817, 0.5339, 0.5705], ["O", 0.5623, 0.4221, 0.5791], ["Ti", 0.9447, 0.6221, 0.5333], ["Ti", 0.5216, 0.7479, 0.6168], ["O", 0.5363, 0.8243, 0.9396], ["O", 0.5366, 0.3232, 0.9355], ["O", 0.8753, 0.1301, 0.5149], ["Ga", 0.3805, 0.931, 0.5485], ["O", 0.7871, 0.0218, 0.6623], ["Ti", 0.5479, 0.0716, 0.7691], ["Ti", 0.5353, 0.5602, 0.5598], ["O", 0.094, 0.8373, 0.9561], ["O", 0.2392, 0.6018, 0.6968], ["O", 0.3118, 0.2041, 0.5205], ["Ti", 0.1485, 0.0965, 0.9244], ["Ti", 0.6313, 0.0884, 0.5328], ["Ga", 0.6298, 0.9882, 0.6708], ["O", 0.8867, 0.7917, 0.6696], ["O", 0.6243, 0.6618, 0.5891], ["O", 0.518, 0.0863, 0.939], ["O", 0.6544, 0.849, 0.6424], ["O", 0.5701, 0.2859, 0.6647], ["O", 0.2081, 0.1904, 0.8884], ["Ti", 0.725, 0.9175, 0.8377], ["Ti", 0.531, 0.5954, 0.8204], ["Ti", 0.1793, 0.7204, 0.9314], ["O", 0.2163, 0.5739, 0.8402], ["Ti", 0.9502, 0.8919, 0.9378], ["O", 0.5263, 0.5576, 0.5041], ["O", 0.6065, 0.0057, 0.7252], ["Ga", 0.8448, 0.1178, 0.8986], ["Ti", 0.0911, 0.5736, 0.7447], ["Ti", 0.2845, 0.0753, 0.7218], ["Ti", 0.6213, 0.3045, 0.6096], ["Ti", 0.1393, 0.5256, 0.6533], ["O", 0.1779, 0.6064, 0.6105], ["Ga", 0.87, 0.1394, 0.6905], ["O", 0.3325, 0.4104, 0.8901], ["O", 0.0858, 0.4004, 0.8643], ["O", 0.3532, 0.7793, 0.6474], ["O", 0.4318, 0.9573, 0.8793], ["O", 0.154, 0.6903, 0.7728], ["Ti", 0.8711, 0.6567, 0.6974], ["Ti", 0.8783, 0.984, 0.5295], ["Ti", 0.4348, 0.3212, 0.7902], ["O", 0.0986, 0.1468, 0.9745], ["Ti", 0.4368, 0.5014, 0.9283], ["O", 0.2798, 0.3117, 0.8115], ["Ti", 0.2603, 0.3275, 0.7116], ["O", 0.648, 0.1589, 0.4853], ["O", 0.4226, 0.2421, 0.6001], ["O", 0.3931, 0.0713, 0.7613], ["O", 0.1652, 0.9851, 0.745], ["O", 0.9768, 0.1834, 0.6533], ["Ti", 0.6319, 0.3049, 0.7143], ["O", 0.6147, 0.0064, 0.8133], ["O", 0.5254, 0.5517, 0.8828], ["O", 0.3816, 0.4163, 0.9768], ["O", 0.9051, 0.6388, 0.839], ["O", 0.1876, 0.2241, 0.6019], ["O", 0.9077, 0.7887, 0.9026], ["O", 0.4916, 0.6342, 0.7634], ["O", 0.9239, 0.3347, 0.9721], ["O", 0.5089, 0.6202, 0.9556], ["O", 0.4888, 0.4435, 0.8113], ["O", 0.8957, 0.8993, 0.5886], ["O", 0.7612, 0.3518, 0.619], ["Ga", 0.268, 0.6735, 0.5714], ["O", 0.0655, 0.0498, 0.814], ["O", 0.0475, 0.5444, 0.4954], ["O", 0.6705, 0.8248, 0.874], ["Ga", 0.8643, 0.6383, 0.895], ["O", 0.2994, 0.8771, 0.811], ["O", 0.0704, 0.8151, 0.8247], ["Ga", 0.372, 0.8297, 0.8567], ["O", 0.1257, 0.4227, 0.9398], ["O", 0.3269, 0.0219, 0.5939], ["Ti", 0.211, 0.4752, 0.5091], ["O", 0.036, 0.2683, 0.7905], ["O", 0.2496, 0.6374, 0.5154], ["O", 0.7042, 0.1783, 0.89], ["O", 0.7658, 0.2414, 0.7092], ["Ga", 0.0052, 0.9447, 0.8474], ["O", 0.8997, 0.3482, 0.4783], ["O", 0.4859, 0.7277, 0.8476], ["O", 0.116, 0.9031, 0.631], ["O", 0.3178, 0.4349, 0.471], ["O", 0.3523, 0.8876, 0.492], ["Ti", 0.059, 0.1196, 0.7662], ["O", 0.2202, 0.393, 0.6634]]}, "structure_after_r2scan": {"lattice_angstrom": [[11.782, 0.0, 0.0], [0.0, 11.782, 0.0], [0.0, 0.0, 32.268]], "sites_fractional": [["Ga", 0.9982, 0.0152, 0.4478], ["In", 0.2295, 0.2266, 0.4634], ["Ga", 0.9829, 0.4631, 0.4501], ["In", 0.2547, 0.7514, 0.4658], ["Ga", 0.4596, 0.9787, 0.4641], ["In", 0.7545, 0.2547, 0.4507], ["Ga", 0.4581, 0.4954, 0.4575], ["In", 0.7852, 0.7751, 0.4567], ["As", 0.1192, 0.3588, 0.4074], ["As", 0.3793, 0.1212, 0.4158], ["As", 0.1149, 0.8665, 0.4148], ["As", 0.3759, 0.6362, 0.4109], ["As", 0.5998, 0.3797, 0.4147], ["As", 0.8767, 0.1277, 0.4027], ["As", 0.6078, 0.8704, 0.4197], ["As", 0.8832, 0.6193, 0.4099], ["Ga", 0.999, 0.2497, 0.3617], ["In", 0.2486, 0.9962, 0.3672], ["Ga", 0.0001, 0.7457, 0.3652], ["In", 0.2474, 0.4995, 0.3658], ["Ga", 0.4983, 0.2473, 0.367], ["In", 0.7371, 0.9904, 0.3661], ["Ga", 0.5018, 0.7513, 0.3665], ["In", 0.7415, 0.4968, 0.3661], ["As", 0.1151, 0.125, 0.3195], ["As", 0.385, 0.375, 0.3195], ["As", 0.1151, 0.625, 0.3195], ["As", 0.385, 0.875, 0.3195], ["As", 0.6151, 0.125, 0.3195], ["As", 0.885, 0.375, 0.3195], ["As", 0.6151, 0.625, 0.3195], ["As", 0.885, 0.875, 0.3195], ["Ga", 0.0, 0.0, 0.2738], ["In", 0.25, 0.25, 0.2738], ["Ga", 0.0, 0.5, 0.2738], ["In", 0.25, 0.75, 0.2738], ["Ga", 0.5, 0.0, 0.2738], ["In", 0.75, 0.25, 0.2738], ["Ga", 0.5, 0.5, 0.2738], ["In", 0.75, 0.75, 0.2738], ["As", 0.1151, 0.375, 0.2282], ["As", 0.385, 0.125, 0.2282], ["As", 0.1151, 0.875, 0.2282], ["As", 0.385, 0.625, 0.2282], ["As", 0.6151, 0.375, 0.2282], ["As", 0.885, 0.125, 0.2282], ["As", 0.6151, 0.875, 0.2282], ["As", 0.885, 0.625, 0.2282], ["Ga", 0.0, 0.25, 0.1826], ["In", 0.25, 0.0, 0.1826], ["Ga", 0.0, 0.75, 0.1826], ["In", 0.25, 0.5, 0.1826], ["Ga", 0.5, 0.25, 0.1826], ["In", 0.75, 0.0, 0.1826], ["Ga", 0.5, 0.75, 0.1826], ["In", 0.75, 0.5, 0.1826], ["As", 0.1151, 0.125, 0.1369], ["As", 0.385, 0.375, 0.1369], ["As", 0.1151, 0.625, 0.1369], ["As", 0.385, 0.875, 0.1369], ["As", 0.6151, 0.125, 0.1369], ["As", 0.885, 0.375, 0.1369], ["As", 0.6151, 0.625, 0.1369], ["As", 0.885, 0.875, 0.1369], ["Ga", 0.9965, 0.0038, 0.0944], ["In", 0.2598, 0.2434, 0.0906], ["Ga", 0.0022, 0.4955, 0.0919], ["In", 0.2592, 0.7423, 0.0925], ["Ga", 0.5047, 0.0019, 0.0876], ["In", 0.7435, 0.2562, 0.0891], ["Ga", 0.5025, 0.5052, 0.0877], ["In", 0.7502, 0.7457, 0.0882], ["As", 0.1167, 0.3675, 0.049], ["As", 0.4004, 0.14, 0.0391], ["As", 0.1236, 0.8843, 0.0549], ["As", 0.3776, 0.618, 0.0432], ["As", 0.6361, 0.3955, 0.0363], ["As", 0.8796, 0.1191, 0.0482], ["As", 0.6093, 0.8646, 0.0402], ["As", 0.8969, 0.6189, 0.0438], ["Ga", 0.0052, 0.2365, 0.0067], ["In", 0.2593, 0.9909, 0.0068], ["Ga", 0.0312, 0.7524, 0.0089], ["In", 0.2239, 0.4953, 0.9967], ["Ga", 0.4885, 0.3061, 0.9932], ["In", 0.7743, 0.9698, 0.0024], ["Ga", 0.4734, 0.7501, 0.9918], ["In", 0.8184, 0.4776, 0.9859], ["O", 0.3396, 0.1935, 0.6864], ["O", 0.0916, 0.6404, 0.8933], ["O", 0.3024, 0.8015, 0.732], ["Ti", 0.4307, 0.9523, 0.9329], ["O", 0.8424, 0.014, 0.9432], ["O", 0.0716, 0.1333, 0.4764], ["O", 0.0462, 0.9868, 0.9006], ["O", 0.5594, 0.2231, 0.7638], ["Ti", 0.0423, 0.2658, 0.6163], ["O", 0.1638, 0.4218, 0.7472], ["O", 0.8085, 0.5534, 0.662], ["O", 0.122, 0.3321, 0.5064], ["O", 0.5183, 0.0535, 0.6436], ["O", 0.7318, 0.668, 0.7331], ["Ti", 0.8126, 0.6724, 0.7923], ["O", 0.0201, 0.5764, 0.691], ["Ga", 0.8565, 0.4596, 0.6199], ["Ti", 0.2603, 0.8986, 0.6276], ["O", 0.0386, 0.5133, 0.7965], ["Ga", 0.319, 0.267, 0.8667], ["O", 0.686, 0.5987, 0.8154], ["O", 0.4632, 0.2195, 0.8544], ["Ti", 0.587, 0.7012, 0.9051], ["Ti", 0.987, 0.2424, 0.5111], ["Ti", 0.3869, 0.1185, 0.6364], ["O", 0.3885, 0.3621, 0.7404], ["O", 0.8912, 0.4968, 0.9212], ["O", 0.5037, 0.6581, 0.681], ["Ti", 0.2958, 0.2725, 0.567], ["O", 0.2415, 0.8237, 0.5709], ["O", 0.0105, 0.4187, 0.632], ["O", 0.8888, 0.9197, 0.4752], ["O", 0.7205, 0.6439, 0.9194], ["O", 0.7932, 0.8208, 0.7989], ["Ti", 0.9895, 0.3673, 0.9178], ["Ti", 0.0787, 0.6472, 0.8312], ["O", 0.955, 0.2209, 0.9018], ["Ti", 0.1215, 0.376, 0.8062], ["O", 0.0414, 0.9546, 0.5376], ["O", 0.8302, 0.6919, 0.5095], ["Ti", 0.1956, 0.8432, 0.7752], ["O", 0.8524, 0.9981, 0.8558], ["Ti", 0.1966, 0.493, 0.8908], ["O", 0.6276, 0.4509, 0.7238], ["O", 0.2888, 0.5809, 0.9315], ["O", 0.6413, 0.1698, 0.5783], ["O", 0.2761, 0.0251, 0.9419], ["O", 0.4108, 0.6257, 0.5875], ["O", 0.3638, 0.8613, 0.9816], ["O", 0.2756, 0.4283, 0.5572], ["O", 0.9737, 0.2667, 0.5669], ["Ti", 0.5919, 0.5995, 0.7243], ["O", 0.7241, 0.9578, 0.5382], ["O", 0.8992, 0.8408, 0.9898], ["O", 0.1826, 0.1914, 0.7356], ["Ti", 0.5564, 0.1927, 0.9026], ["O", 0.2789, 0.7911, 0.8987], ["O", 0.4798, 0.8431, 0.581], ["O", 0.0347, 0.7131, 0.5593], ["O", 0.4897, 0.0197, 0.5198], ["Ti", 0.3462, 0.6969, 0.6969], ["O", 0.9368, 0.0845, 0.7368], ["O", 0.9313, 0.6459, 0.7538], ["O", 0.1361, 0.6485, 0.9849], ["Ti", 0.0569, 0.8555, 0.5774], ["Ti", 0.8081, 0.874, 0.6355], ["O", 0.299, 0.9941, 0.6713], ["O", 0.8744, 0.5253, 0.5701], ["O", 0.5557, 0.4127, 0.5793], ["Ti", 0.9396, 0.6138, 0.5332], ["Ti", 0.5171, 0.7393, 0.6166], ["O", 0.5352, 0.8228, 0.9394], ["O", 0.5354, 0.3165, 0.9364], ["O", 0.8783, 0.1219, 0.5172], ["Ga", 0.3801, 0.9258, 0.5479], ["O", 0.7851, 0.0144, 0.662], ["Ti", 0.5463, 0.0629, 0.7682], ["Ti", 0.5303, 0.5519, 0.5603], ["O", 0.0946, 0.8352, 0.9556], ["O", 0.2299, 0.5961, 0.6983], ["O", 0.3094, 0.1981, 0.5207], ["Ti", 0.1465, 0.095, 0.9243], ["Ti", 0.6319, 0.0821, 0.5327], ["Ga", 0.6281, 0.9808, 0.6705], ["O", 0.8821, 0.7839, 0.67], ["O", 0.6198, 0.6526, 0.5895], ["O", 0.5153, 0.0818, 0.94], ["O", 0.651, 0.8416, 0.6424], ["O", 0.5633, 0.2798, 0.6647], ["O", 0.2038, 0.1919, 0.8886], ["Ti", 0.7237, 0.9137, 0.8373], ["Ti", 0.536, 0.5866, 0.823], ["Ti", 0.1821, 0.7191, 0.9316], ["O", 0.2126, 0.5622, 0.8389], ["Ti", 0.9505, 0.8889, 0.9378], ["O", 0.5212, 0.5524, 0.5049], ["O", 0.6086, 0.9956, 0.7253], ["Ga", 0.8429, 0.1142, 0.8985], ["Ti", 0.091, 0.5679, 0.7443], ["Ti", 0.2807, 0.0675, 0.7219], ["Ti", 0.6164, 0.2958, 0.6097], ["Ti", 0.1343, 0.5163, 0.6538], ["O", 0.1764, 0.599, 0.612], ["Ga", 0.8665, 0.1336, 0.6899], ["O", 0.3307, 0.4085, 0.8906], ["O", 0.0815, 0.3984, 0.8649], ["O", 0.346, 0.7734, 0.6468], ["O", 0.4327, 0.9562, 0.8785], ["O", 0.1531, 0.6838, 0.7738], ["Ti", 0.8671, 0.6482, 0.6979], ["Ti", 0.8769, 0.9751, 0.5293], ["Ti", 0.4353, 0.3146, 0.7914], ["O", 0.0973, 0.1437, 0.9746], ["Ti", 0.4332, 0.4986, 0.9292], ["O", 0.2795, 0.3096, 0.8122], ["Ti", 0.2598, 0.3209, 0.7127], ["O", 0.6525, 0.1567, 0.4864], ["O", 0.4179, 0.2343, 0.6004], ["O", 0.3918, 0.0585, 0.7604], ["O", 0.1622, 0.9801, 0.746], ["O", 0.9731, 0.1771, 0.6527], ["Ti", 0.6265, 0.2983, 0.7141], ["O", 0.6111, 0.0005, 0.8131], ["O", 0.5267, 0.5465, 0.8839], ["O", 0.3818, 0.4143, 0.9774], ["O", 0.9072, 0.6355, 0.8393], ["O", 0.1844, 0.2185, 0.602], ["O", 0.9088, 0.7853, 0.9023], ["O", 0.497, 0.6264, 0.7664], ["O", 0.9219, 0.3346, 0.973], ["O", 0.5053, 0.6198, 0.9552], ["O", 0.4957, 0.4342, 0.812], ["O", 0.8928, 0.8894, 0.5888], ["O", 0.7562, 0.3434, 0.6194], ["Ga", 0.264, 0.6653, 0.5717], ["O", 0.063, 0.0465, 0.8146], ["O", 0.0443, 0.5385, 0.496], ["O", 0.6704, 0.8242, 0.8745], ["Ga", 0.8619, 0.6361, 0.8952], ["O", 0.2991, 0.869, 0.8108], ["O", 0.0702, 0.8125, 0.8237], ["Ga", 0.376, 0.8266, 0.8564], ["O", 0.1236, 0.4211, 0.9402], ["O", 0.3241, 0.0148, 0.5932], ["Ti", 0.2084, 0.4694, 0.5092], ["O", 0.0348, 0.2655, 0.791], ["O", 0.2464, 0.6315, 0.5158], ["O", 0.7008, 0.1717, 0.8902], ["O", 0.7603, 0.2341, 0.7086], ["Ga", 0.0027, 0.9399, 0.8476], ["O", 0.8985, 0.3431, 0.4781], ["O", 0.4893, 0.723, 0.8486], ["O", 0.1105, 0.8952, 0.6305], ["O", 0.3157, 0.4297, 0.4716], ["O", 0.3514, 0.8822, 0.4919], ["Ti", 0.057, 0.1172, 0.767], ["O", 0.2173, 0.3866, 0.6643]]}, "definitions": "The barrier for holes is the channel's valence edge less the insulator's, and that for electrons is the insulator's conduction edge less the channel's. By our own rule, the glass's valence edge passes over one filled level for every 20 anions, which in oxides usually puts it 0.2 to 0.7 eV under the highest, and with nitrogen can put it further. Its conduction edge passes over up to as many empty levels that are spread over fewer than ten atoms.", "run_times": ["r²SCAN and HSE06 on the channel's crystal in our DFT code (8 atoms): 279 s on 16 vCPUs (AMD EPYC).", "melt, quench and vibrations of the glass with PET-MAD, 6 runs (116 atoms): 2,723 to 2,980 s each on 4 vCPUs (AMD EPYC).", "r²SCAN relaxation of the glass in our DFT code, 6 runs (116 atoms): 163 to 1,344 s each on 16 vCPUs (AMD EPYC).", "levels of the glass in our DFT code, once with HSE06 and twice with dielectric-dependent PBE0, 6 runs (116 atoms): 419 to 991 s each on 16 vCPUs (AMD EPYC, Intel Xeon).", "melt and quench of the insulator on the channel with PET-MAD, 10 runs (245 atoms): 1,042 to 2,178 s each on 16 vCPUs (AMD EPYC).", "r²SCAN relaxation of the stack in our DFT code, 10 runs (245 atoms): 203 to 602 s each on 16 vCPUs (AMD EPYC, Intel Xeon)."]}